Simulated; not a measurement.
{"formula": "CrNbO4", "space_group": "I4_1md", "property": "effective masses", "method": {"name": "r²SCAN+U without spin–orbit coupling or phonons, as the bare bands' conductivity masses, averaged over each edge's carriers at 300 K", "program": "The DFT code and BoltzTraP2 26.3.1"}, "notes": ["A carrier's mass is the harmonic mean over directions.", "The distance to the next band is the least at one k-point, among the states within 0.1 eV of the edge.", "The masses are averaged over magnetic domains.", "The moments are held in their order, which a real crystal may have lost at 300 K. Another order, even of nearly the same energy, can halve or double a heavy mass.", "These masses can depend strongly on the U, and with the same U two codes differed by a quarter in one of our tests. Real carriers in such a crystal may hop as small polarons, which are left out.", "The remaining notes are on the crystal's structure and ground state.", "In our tests on oxides, the gap in r²SCAN with a U missed measured ones by 0.5 eV on average, and was about as often too wide as too narrow.", "r²SCAN+U can choose the wrong magnetic order, or give one to a crystal that really has none."], "caution": "Some of these results are doubtful; see the notes after them.", "structure": {"cell": {"a": 6.589, "c": 6.025}, "sites": [["Cr", "4a", 0, 0, 0], ["Nb", "4a", 0, 0, 0.4891], ["O", "8b", 0, 0.1953, 0.753], ["O", "8b", 0, 0.1987, 0.2573]], "relaxed_in": "r²SCAN+U (U = 1 eV on Cr)", "starting_structure": "a calculated one from the Materials Project"}, "values": {"electron_mass_mₑ": 2.7, "electron_masses_by_direction_mₑ": {"in the ab plane": 2.8, "along c": 2.5}, "electron_density_of_states_mass_mₑ": 4.5, "effective_density_of_conduction_states_at_300_K_per_cm3": 2.4e+20, "distance_to_the_next_conduction_band_of_its_spin_eV": 0.02, "hole_mass_mₑ": 6.7, "hole_masses_by_direction_mₑ": {"in the ab plane": 6.3, "along c": 7.9}, "hole_density_of_states_mass_mₑ": 7.2, "effective_density_of_valence_states_at_300_K_per_cm3": 4.8e+20, "distance_to_the_next_valence_band_of_its_spin_eV": 0.07}, "ground_state": {"method": "r²SCAN+U", "program": "dft", "energy_above_hull_meV_per_atom": 8, "magnetic_order": "antiferromagnetic"}, "notes_on_the_results": {"notes": ["The magnetic cell is twice as large as the crystal's primitive cell. That folds the bands, so the next band can be the same one, brought from another wavevector.", "The remaining notes are on the crystal's structure and ground state.", "The crystal lies 8 meV per atom above another structure of this formula, one from Alexandria in space group C2/m."], "on_the_method": {"known_error": "We have no test on magnets or on bands as narrow as its holes', whose masses depend strongly on the functional and the U, and whose real carriers often hop as small polarons."}}, "run_times": {"this_property": ["r²SCAN+U single point with band energies, 6 runs (24 atoms, 180 k-points, spin-polarised): from 20 s (bands at 2 k-points) to 2.5 min (bands at 320 k-points) on 16 vCPUs (AMD EPYC), summing to 9.2 min.", "BoltzTraP2, band interpolation and Boltzmann transport (24 atoms, 16 bands, 577 irreducible k-points): 16 s on 4 vCPUs (Intel Xeon).", "Together these used 2.5 vCPU-hours."]}}